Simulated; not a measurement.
{"formula": "BiAsO4", "space_group": "P2_1/c", "property": "Raman spectrum", "method": {"name": "harmonic modes at Γ, from force constants, Born charges and Raman tensors by perturbation theory in r²SCAN, with Placzek's formula for a powder's areas at 532 nm and 300 K, off resonance", "program": "The DFT code, with our own scripts for the modes, their symmetries and their areas", "known_error": "In our tests on 40 insulators, half of 110 measured Raman lines were met within 1.4%, and nine in ten within 7%; the line of largest area was the one that is measured strongest in 8 of 10 crystals (whose spectra we took from memory), and no efficiency was set against a measured one."}, "notes": ["Strongest means of largest area. Widths aren't calculated, and a narrow line may stand taller.", "Only a few kinds of bond are examined in naming a mode's motion, so it may also stretch others.", "The vibrations are calculated without spin–orbit coupling, which can shift them with such heavy atoms.", "The remaining notes are on the crystal's structure and ground state.", "With spin–orbit coupling a gap in r²SCAN is usually too narrow, so it needn't be nearer the real one than the gap without."], "caution": "Some of these results are doubtful; see the notes after them.", "values": {"lines_allowed_by_symmetry": 36, "strongest_line_cm-1": 838, "strongest_line_percent_of_area": 18, "strongest_line_efficiency_1e-9_per_cm_per_sr": 260, "total_efficiency_1e-9_per_cm_per_sr": 1500, "lines": [{"frequency_cm-1": 50, "symmetry": "Ag", "area_percent_of_strongest": null, "kinetic_energy_and_motion": "Bi 94%"}, {"frequency_cm-1": 64, "symmetry": "Bg", "area_percent_of_strongest": "<1", "kinetic_energy_and_motion": "Bi 95%"}, {"frequency_cm-1": 72, "symmetry": "Ag", "area_percent_of_strongest": 43, "kinetic_energy_and_motion": "Bi 95%"}, {"frequency_cm-1": 77, "symmetry": "Bg", "area_percent_of_strongest": 7, "kinetic_energy_and_motion": "Bi 64%, O 30%"}, {"frequency_cm-1": 89, "symmetry": "Ag", "area_percent_of_strongest": 68, "kinetic_energy_and_motion": "Bi 74%"}, {"frequency_cm-1": 93, "symmetry": "Bg", "area_percent_of_strongest": 12, "kinetic_energy_and_motion": "Bi 88%"}, {"frequency_cm-1": 111, "symmetry": "Bg", "area_percent_of_strongest": "<1", "kinetic_energy_and_motion": "O 56%, Bi 23%, As 20%"}, {"frequency_cm-1": 123, "symmetry": "Ag", "area_percent_of_strongest": 29, "kinetic_energy_and_motion": "As 44%, O 43%; shifts AsO₄ groups"}, {"frequency_cm-1": 131, "symmetry": "Ag", "area_percent_of_strongest": 42, "kinetic_energy_and_motion": "As 47%, O 40%; shifts AsO₄ groups"}, {"frequency_cm-1": 144, "symmetry": "Bg", "area_percent_of_strongest": 8, "kinetic_energy_and_motion": "O 63%, As 31%"}, {"frequency_cm-1": 155, "symmetry": "Ag", "area_percent_of_strongest": 25, "kinetic_energy_and_motion": "O 60%, As 34%; shifts AsO₄ groups"}, {"frequency_cm-1": 160, "symmetry": "Bg", "area_percent_of_strongest": 8, "kinetic_energy_and_motion": "O 56%, As 35%; shifts AsO₄ groups"}, {"frequency_cm-1": 169, "symmetry": "Ag", "area_percent_of_strongest": 13, "kinetic_energy_and_motion": "O 95%; turns AsO₄ groups"}, {"frequency_cm-1": 183, "symmetry": "Bg", "area_percent_of_strongest": 4, "kinetic_energy_and_motion": "O 60%, As 34%; shifts AsO₄ groups"}, {"frequency_cm-1": 191, "symmetry": "Bg", "area_percent_of_strongest": "<1", "kinetic_energy_and_motion": "O 67%, As 32%"}, {"frequency_cm-1": 223, "symmetry": "Ag", "area_percent_of_strongest": 10, "kinetic_energy_and_motion": "O 80%, As 18%; turns AsO₄ groups"}, {"frequency_cm-1": 247, "symmetry": "Bg", "area_percent_of_strongest": 4, "kinetic_energy_and_motion": "O 85%; turns AsO₄ groups"}, {"frequency_cm-1": 274, "symmetry": "Ag", "area_percent_of_strongest": 7, "kinetic_energy_and_motion": "O 99%; turns AsO₄ groups"}, {"frequency_cm-1": 326, "symmetry": "Ag", "area_percent_of_strongest": 4, "kinetic_energy_and_motion": "O 79%, As 20%; bends AsO₄ groups"}, {"frequency_cm-1": 326, "symmetry": "Bg", "area_percent_of_strongest": 9, "kinetic_energy_and_motion": "O 98%; bends AsO₄ groups"}, {"frequency_cm-1": 341, "symmetry": "Ag", "area_percent_of_strongest": 49, "kinetic_energy_and_motion": "O 95%; bends AsO₄ groups"}, {"frequency_cm-1": 380, "symmetry": "Bg", "area_percent_of_strongest": "<1", "kinetic_energy_and_motion": "O 77%, As 22%; bends AsO₄ groups"}, {"frequency_cm-1": 381, "symmetry": "Ag", "area_percent_of_strongest": 8, "kinetic_energy_and_motion": "O 76%, As 23%; bends AsO₄ groups"}, {"frequency_cm-1": 403, "symmetry": "Ag", "area_percent_of_strongest": 17, "kinetic_energy_and_motion": "O 88%; bends AsO₄ groups"}, {"frequency_cm-1": 408, "symmetry": "Bg", "area_percent_of_strongest": 3, "kinetic_energy_and_motion": "O 83%, As 16%; bends AsO₄ groups"}, {"frequency_cm-1": 436, "symmetry": "Bg", "area_percent_of_strongest": "<1", "kinetic_energy_and_motion": "O 86%; bends AsO₄ groups"}, {"frequency_cm-1": 442, "symmetry": "Ag", "area_percent_of_strongest": 5, "kinetic_energy_and_motion": "O 82%, As 17%; bends AsO₄ groups"}, {"frequency_cm-1": 466, "symmetry": "Bg", "area_percent_of_strongest": "<1", "kinetic_energy_and_motion": "O 90%; bends AsO₄ groups"}, {"frequency_cm-1": 763, "symmetry": "Ag", "area_percent_of_strongest": 4, "kinetic_energy_and_motion": "O 85%; stretches As–O antisymmetrically"}, {"frequency_cm-1": 781, "symmetry": "Bg", "area_percent_of_strongest": "<1", "kinetic_energy_and_motion": "O 82%, As 18%; stretches As–O antisymmetrically"}, {"frequency_cm-1": 790, "symmetry": "Ag", "area_percent_of_strongest": 15, "kinetic_energy_and_motion": "O 83%, As 17%; stretches As–O antisymmetrically"}, {"frequency_cm-1": 810, "symmetry": "Bg", "area_percent_of_strongest": 1, "kinetic_energy_and_motion": "O 83%, As 17%; stretches As–O antisymmetrically"}, {"frequency_cm-1": 823, "symmetry": "Ag", "area_percent_of_strongest": 48, "kinetic_energy_and_motion": "O 80%, As 20%; stretches As–O antisymmetrically"}, {"frequency_cm-1": 825, "symmetry": "Bg", "area_percent_of_strongest": 5, "kinetic_energy_and_motion": "O 85%; stretches As–O antisymmetrically"}, {"frequency_cm-1": 838, "symmetry": "Bg", "area_percent_of_strongest": 13, "kinetic_energy_and_motion": "O 91%; stretches As–O"}, {"frequency_cm-1": 838, "symmetry": "Ag", "area_percent_of_strongest": 100, "kinetic_energy_and_motion": "O 99%; stretches As–O symmetrically"}], "optical_modes_by_where_symmetry_allows_them": {"Raman": "18Ag + 18Bg", "infrared": "17Au + 16Bu"}, "mean_electronic_permittivity": 4.55}, "structure": {"cell": {"a": 6.744, "b": 7.206, "c": 8.301, "beta": 126.66}, "sites": [["Bi", "4e", 0.1971, 0.1323, 0.2824], ["As", "4e", 0.3137, 0.6636, 0.202], ["O", "4e", 0.1347, 0.6433, 0.6124], ["O", "4e", 0.1629, 0.5035, 0.2372], ["O", "4e", 0.3599, 0.6018, 0.0267], ["O", "4e", 0.3878, 0.2076, 0.1084]], "relaxed_in": "r²SCAN", "starting_structure": "a measured one from the Crystallography Open Database"}, "ground_state": {"method": "r²SCAN", "program": "dft", "energy_above_hull_meV_per_atom": 0, "magnetic_order": "none"}, "notes_on_the_results": {"notes": ["Its lines under 50 cm⁻¹ aren't counted among the strongest, in the shares or in the efficiencies. They lie close to the laser's own line, and their areas go nearly as the inverse square of an unsure frequency. As calculated, and in percent of the strongest line above 50 cm⁻¹, the area is 37 at 50 cm⁻¹.", "The line at 89 cm⁻¹ is 68% as strong as the strongest, so the calculation's error could make them change places.", "In the vibration at 838 cm⁻¹, with the largest move of an atom taken as 0.1 Å, the first-order changes of length include +0.04 to +0.11 Å for As–O (1.67 to 1.72 Å long, and changing most at 1.69) and −0.07 to 0.00 Å for Bi–O (2.32 to 2.69 Å long, and changing most at 2.48).", "For the three strongest lines above 50 cm⁻¹, the sites with at least 15% of the kinetic energy are: O4 (38%), O1 (32%) and O3 (18%) in the Ag line at 838 cm⁻¹; Bi (74%) in the Ag line at 89 cm⁻¹; O1 (44%), O2 (19%) and O3 (18%) in the Ag line at 341 cm⁻¹. An element's sites are numbered in the structure's order.", "A separate calculation of its harmonic spectrum, by frozen waves, found no imaginary mode at its own wavevectors.", "The remaining notes are on the crystal's structure and ground state.", "Without spin–orbit coupling, a wide gap in r²SCAN of an oxide of Bi is typically within about 10% of the measured edge of absorption."]}, "run_times": {"this_property": ["r²SCAN DFPT Γ-point phonons, permittivity and Born charges with their ground state (24 atoms, 36 k-points, further k-points of its own for the field's response): 76 s on 16 vCPUs (AMD EPYC).", "r²SCAN DFPT Raman tensors and χ⁽²⁾ with their ground state (24 atoms, 18 k-points, 3×3×3 k-mesh for the density and further k-points of its own for the field's response): 2.7 min on 16 vCPUs (AMD EPYC).", "Together these used 63 vCPU-minutes."]}}